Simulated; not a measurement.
{"formula": "CaSnO3", "space_group": "P2_1/c", "property": "band gap", "method": {"name": "HSE06, without phonons or spin–orbit coupling, but for the values that name the coupling", "program": "dft", "known_error": "In our tests on crystals other than halides to which it gave 4 to 6 eV, HSE06 missed 14 measured band gaps by 0.4 eV on average, nearly always too narrow, and 28 edges of absorption by as much, either way."}, "notes": ["The change that spin–orbit coupling makes to the gap is from HSE06 made self-consistent with it.", "Coordinates of k are in the reciprocal axes of the conventional cell."], "structure": {"cell": {"a": 6.433, "b": 5.499, "c": 7.324, "beta": 95.78}, "sites": [["Ca", "4e", 0.1122, 0.2317, 0.1638], ["Sn", "4e", 0.406, 0.7376, 0.0757], ["O", "4e", 0.1118, 0.68, 0.6114], ["O", "4e", 0.3054, 0.0868, 0.4498], ["O", "4e", 0.4322, 0.5606, 0.3319]], "relaxed_in": "r²SCAN", "starting_structure": "a calculated one from the Alexandria database"}, "values": {"band_gap_eV": 4.24, "gap_type": "indirect", "valence_top_at": "zone-boundary point k = (0.5, 0.5, −0.5)", "conduction_bottom_at": "Γ", "least_direct_gap_eV": 4.3, "least_direct_gap_at": "Γ", "band_gap_with_spin_orbit_eV": 4.24, "least_direct_gap_with_spin_orbit_eV": 4.31}, "measured": ["Measured on CaSnO3 (Pnma): band gap 4.4 eV (powder, diffuse reflectance).", "Measured on CaSnO3 (orthorhombic perovskite, Pnma): band gap 4.4 eV.", "Measured on CaSnO3 (Pnma): band gap 4.6 eV (powder, diffuse reflectance)."], "ground_state": {"method": "r²SCAN", "program": "dft", "energy_above_hull_meV_per_atom": 52, "band_gap_eV": 3.27, "band_gap_with_spin_orbit_eV": 3.27, "magnetic_order": "none"}, "notes_on_the_results": {"notes": ["The remaining notes are on the crystal's structure and ground state.", "The crystal lies 52 meV per atom above another structure of this formula, a measured one (COD 9015404) in space group Pnma."]}, "run_times": {"this_property": ["HSE06 single point with band energies, 2 runs (20 atoms): 10 s (18 k-points, bands at 1 k-point) and 17 s (24 k-points, bands at 5 k-points) on 16 vCPUs (AMD EPYC).", "HSE06+SOC single point with band energies (20 atoms, 18 k-points, bands at 1 k-point): 44 s on 32 vCPUs (AMD EPYC).", "Together these used 31 vCPU-minutes."]}}